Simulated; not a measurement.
{"formula": "Rb5SmO4", "space_group": "Pmmn", "property": "orbital make-up of the electronic states", "method": {"name": "r²SCAN+rVV10, with Löwdin's projections of the states", "program": "our DFT code", "known_error": "In our tests on 61 crystals, our DFT code and VASP agreed within 0.05 eV on a centre and 1 point on a share nine times in ten, but another choice of orbitals often changes a share by 10 to 60% of itself, and typically moves a centre by 0.1 eV, or by 0.3 for an early metal's d and 0.7 for a metal's p."}, "notes": ["Our DFT code projects the states on free atoms' orbitals, made orthogonal by Löwdin's method, and our own script averages over energy, so counts and shares are approximate.", "A shell's centre is the mean energy of the middle 80% of its filled states, over all its element's atoms, and its marks are the means around their 10% and 90% points. Its count includes its share of the bonds, so a formally empty shell has one too.", "What a shell has below the lowest energy that is counted, as in the 2s bands of N, O and F, is left out, so its count can be short.", "Energies are from the valence-band top, and states are counted down to −12 eV, or −17 for Rb 4p. A shell may have gaps between its marks, so its centre is a mean and needn't be a level. Weight in a distant band can pull a mark far out, and the centre too.", "The shares of the highest filled and the lowest empty state are means over any states that are degenerate with them. Those within 0.3 eV can differ, since a flatter band nearby can outweigh that state.", "The d shell of Sm is wide enough to take in part of the neighbours' states, so its weight in the filled states can be too high.", "These states are calculated without spin–orbit coupling, which would split Rb 4p.", "The remaining notes are on the crystal's structure and ground state.", "Sm is calculated as trivalent, with its 4f electrons held in the core, so their moment and levels are left out. Its PAW file is pslibrary's, regenerated with an added f projector that was set by agreement with VASP.", "Sm's empty 4f level may really lie below the conduction band, and narrow the gap.", "The gap in r²SCAN+rVV10 is typically 20 to 30% too narrow, by our tests."], "caution": "Some of these results are doubtful; see the notes after them.", "values": {"filled_shells": {"Rb 4p": {"electrons_per_atom": 6.0, "centre_eV": -10.6, "lower_mark_eV": -11.2, "upper_mark_eV": -10.1}, "Sm 5d": {"electrons_per_atom": 1.6, "centre_eV": -1.1, "lower_mark_eV": -2.5, "upper_mark_eV": -0.9}, "O 2p": {"electrons_per_atom": 5.2, "centre_eV": -0.7, "lower_mark_eV": -1.2, "upper_mark_eV": -0.2}}, "shares_within_0.3_eV_of_the_valence_band_top_percent": {"O 2p": 92, "the rest": 7}, "shares_within_0.3_eV_of_the_conduction_band_bottom_percent": {"O 2p": 3, "Sm 5d": 1, "the rest": 96}, "shares_of_the_highest_filled_state_percent": {"O 2p": 93, "the rest": 7}, "shares_of_the_lowest_empty_state_percent": {"Sm 5d": 1, "O 2p": 1, "the rest": 98}}, "structure": {"origin_choice": 2, "cell": {"a": 8.519, "b": 8.985, "c": 6.56}, "sites": [["Rb", "2a", 0.25, 0.25, 0.1707], ["Rb", "8g", 0.0143, 0.5608, 0.2594], ["Sm", "2b", 0.25, 0.75, 0.7848], ["O", "4e", 0.25, 0.5406, 0.9668], ["O", "4f", 0.5287, 0.25, 0.393]], "relaxed_in": "r²SCAN+rVV10", "starting_structure": "a calculated one from the Alexandria database"}, "ground_state": {"method": "r²SCAN+rVV10", "program": "our DFT code", "energy_above_hull_meV_per_atom": 28, "magnetic_order_without_4f_moments": "none"}, "notes_on_the_results": {"notes": ["The highest energy at which Rb 4p holds most of the states is −9.98 eV, and the next band begins 8.50 eV above that.", "The rest of the states lies in shells that aren't named, such as most elements' outer s, or in no orbital, as between the atoms. At the conduction-band bottom it is so large that the named shells are a poor description. Most metals' empty p shells aren't projected on, so their neighbours' counts and shares take in part of that weight."]}, "run_times": {"this_property": ["Our DFT code, r²SCAN+rVV10 single point with density of states (20 atoms, 36 k-points, 441-point k-mesh for the density of states): 25 s on 16 vCPUs (AMD EPYC)."]}}